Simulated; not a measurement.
{"material": "amorphous Al₆₃Si₃₇ oxynitride with 21% N", "family": "silicate, aluminate and oxynitride glasses", "design": {"Al": 63, "Mg": 0, "Sr": 0, "La": 0, "Y": 0, "Sc": 0, "Ta": 0, "Ti": 0, "nitrogen": 21}, "nominal_atomic_percent": {"Al": 24.95, "Si": 14.65, "O": 47.71, "N": 12.68}, "method": "A learned potential (a NEP fitted to r²SCAN) cooled 16 melts of about 399 atoms from 3633 K at 7 K/ps in LAMMPS. Anions were kept from pairing in the melts, and any percentage of N in the name is of the anions. The densities and neighbours are the potential's, at 300 K, over the 16 that stayed amorphous. The mean coordination counts the anions around a cation, which lie within 2.4 Å of Al and 2.1 Å of Si, or 0.1 Å more for nitrogen. The neighbours are counted in the same way. The rest are means over small cells, which the potential quenched faster. r²SCAN in the DFT code relaxed the atoms without spin, in a cell whose volume the potential had set, and HSE06 was run on the result. A gap lies between a cell's highest filled and lowest empty levels at Γ, so tail and defect states count. The formation energy is from the elements' crystals and O₂ and N₂ molecules, with no correction. The quench is many orders of magnitude faster than any real melt's, and the glass has no hydrogen or pores, so a deposited film may be denser or lighter. This composition may crystallise, unmix or lose nitrogen when it is really melted.", "check_against_measurements": {"summary": "This method's density was compared with 56 measurements on bulk silicate, aluminate and oxynitride glasses, of which 23 were new after the potential's last refit. It was 4% low on average and 11% low at worst, in the only glass with Ta, and a change between two glasses was off by 3.7% (root mean square). Only one glass had Ti, and every one with nitrogen also had Mg, Sr, Sc, Y or La. The number density is the same quantity over the known mean mass, so it has the same errors. No deposited film was compared, and nor was any gap, formation energy or coordination number.", "properties": {"density": {"bar": "met", "least_change_taken_as_resolved": "8%"}, "number density": {"bar": "met", "least_change_taken_as_resolved": "8%"}}}, "density_g_per_cm3": {"mean": 2.802, "standard_error": 0.009}, "atoms_per_nm3": {"mean": 83.289, "standard_error": 0.255}, "mean_coordination": {"mean": 4.225, "standard_error": 0.007}, "formation_energy_ev_per_atom": {"mean": -2.595, "standard_error": 0.008}, "r2scan_gap_ev": {"mean": 3.573, "standard_error": 0.087}, "hse06_gap_ev": {"mean": 4.5, "standard_error": 0.091}, "each_glass_density_g_per_cm3": [2.812, 2.811, 2.766, 2.768, 2.847, 2.849, 2.758, 2.765, 2.857, 2.771, 2.769, 2.822, 2.797, 2.836, 2.821, 2.779], "neighbours": {"Al": {"O": {"number": 3.509, "distance_angstrom": 1.833}, "N": {"number": 0.842, "distance_angstrom": 1.896}}, "Si": {"O": {"number": 2.614, "distance_angstrom": 1.648}, "N": {"number": 1.395, "distance_angstrom": 1.72}}}, "small_cells": {"asked": 6, "relaxed": 6, "with_hse06": 6, "whose_relaxation_ended_early": 0, "with_crystalline_order": 0}, "run_times": ["a learned potential's quench at 7 K/ps in LAMMPS, 4 melts to a run, 4 runs (399 atoms): 5,958 to 5,985 s each on 4 vCPUs (AMD EPYC).", "a learned potential's quench of 6 small cells in LAMMPS (81 atoms): 235 s on 4 vCPUs (AMD EPYC).", "r²SCAN relaxation, 6 runs (78 to 83 atoms): 18 to 45 s each on 16 vCPUs (AMD EPYC).", "r²SCAN single point, 6 runs (78 to 83 atoms): 7 to 15 s each on 16 vCPUs (AMD EPYC, Intel Xeon).", "HSE06 single point, 6 runs (78 to 83 atoms): 12 to 22 s each on 16 vCPUs (AMD EPYC, Intel Xeon)."]}